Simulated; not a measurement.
{"formula": "Sr2MnPt4Si3", "space_group": "P-4m2", "property": "magnetic moments under pressure", "method": {"name": "r²SCAN, from cells of slightly less and more volume with the shape and atoms relaxed, at 0 K", "program": "dft", "known_error": "In our tests of r²SCAN on three strongly magnetic metals, the net moment's fall with pressure was within 12% of the measured one in two of them, but three times too small in YFe₂, and in 29 crystals whose d ln m/d ln V was 1 or more, another meta-GGA found no magnetic order in half, and typically differed by a factor of two in the rest."}, "notes": ["The values leave out spin–orbit coupling.", "The remaining notes are on the crystal's structure and ground state.", "r²SCAN can give a metal moments that are too large, or that the real one lacks, and can choose the wrong order."], "values": {"log_moment_slope_with_log_volume": 0.43, "hydrostatic_bulk_modulus_GPa": 121}, "structure": {"cell": {"a": 4.327, "c": 9.981}, "sites": [["Sr", "2g", 0, 0.5, 0.2504], ["Mn", "1a", 0, 0, 0], ["Pt", "1c", 0.5, 0.5, 0.5], ["Pt", "1d", 0, 0, 0.5], ["Pt", "2g", 0, 0.5, 0.8666], ["Si", "1b", 0.5, 0.5, 0], ["Si", "2g", 0, 0.5, 0.6232]], "relaxed_in": "r²SCAN", "starting_structure": "a calculated one from the Alexandria database"}, "ground_state": {"method": "r²SCAN", "program": "dft", "energy_above_hull_meV_per_atom": 46, "magnetic_order": "antiferromagnetic"}, "notes_on_the_results": {"notes": ["With 2% less and more volume (steps of 0.02 in ln V), and the shape and atoms relaxed, in the same magnetic order, the pressure changes by +2.53 and −2.30 GPa, which is a bulk modulus of 121 GPa. Each 1% of volume changes a by 0.38% and c by 0.25%.", "The integral of the spin density's size, which is 0.50 μB per atom, changes by −0.89% when squeezed and by +0.84% when stretched, so d ln m/d ln V is 0.43."]}, "run_times": {"this_property": ["r²SCAN relaxation in a fixed cell, 7 runs (20 atoms, 243 k-points, spin-polarised): from 72 s (2 steps) to 2.7 min (4 steps) on 16 vCPUs (Intel Xeon), summing to 12 min."]}}